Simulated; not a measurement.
{"formula": "LaPb3", "space_group": "Pm-3m", "property": "orbital make-up of the electronic states", "method": {"name": "r²SCAN, with Löwdin's projections of the states", "program": "our DFT code", "known_error": "In our tests on 61 crystals, our DFT code and VASP agreed within 0.05 eV on a centre and 1 point on a share nine times in ten, but another choice of orbitals often changes a share by 10 to 60% of itself, and typically moves a centre by 0.1 eV, or by 0.3 for an early metal's d and 0.7 for a metal's p."}, "notes": ["Our DFT code projects the states on free atoms' orbitals, made orthogonal by Löwdin's method, and our own script averages over energy, so counts and shares are approximate.", "A shell's centre is the mean energy of the middle 80% of its filled states, over all its element's atoms, and its marks are the means around their 10% and 90% points. Its count includes its share of the bonds, so a formally empty shell has one too.", "Energies are from the Fermi level, and states are counted down to −12 eV, or −17 for La 5d, Pb 6s and Pb 6p. A shell may have gaps between its marks, so its centre is a mean and needn't be a level. Weight in a distant band can pull a mark far out, and the centre too.", "Densities of states are of both spins, and are converged to about 5%, except beside narrow peaks and in dips. Those at the Fermi level are averaged over about 0.1 eV, so beside a steep edge they take in its tail.", "The rest of the states lies in shells that aren't named, such as most elements' outer s, or in no orbital, as between the atoms. Most metals' empty p shells aren't projected on, so their neighbours' counts and shares take in part of that weight.", "The d shell of La is wide enough to take in part of the neighbours' states, so its weight in the filled states and at the Fermi level can be too high.", "The f shell of La is empty in the free atom, so its count is mixed in from other states, and its weight in the filled states and at the Fermi level depends much on the projection.", "These states are calculated without spin–orbit coupling, which would split Pb 6p."], "caution": "The crystal's structure or ground state is in some doubt; see the notes after the results.", "values": {"filled_shells": {"La 5d": {"electrons_per_atom": 2.2, "centre_eV": -2.51, "lower_mark_eV": -8.4, "upper_mark_eV": -0.5}, "La 4f": {"electrons_per_atom": 0.2, "centre_eV": -1.06, "lower_mark_eV": -4.5, "upper_mark_eV": -0.1}, "Pb 6s": {"electrons_per_atom": 1.7, "centre_eV": -8.53, "lower_mark_eV": -10.3, "upper_mark_eV": -4.7}, "Pb 6p": {"electrons_per_atom": 2.3, "centre_eV": -2.35, "lower_mark_eV": -6.7, "upper_mark_eV": -0.6}}, "states_at_the_fermi_level_per_eV_per_atom": 0.74, "mean_states_per_eV_per_atom_in_ranges_from_the_fermi_level": {"−1.5 to 0 eV": 0.51, "−0.3 to 0 eV": 0.67, "0 to 0.3 eV": 0.58, "0 to 1.5 eV": 0.69}, "shares_at_the_fermi_level_percent": {"Pb 6p": 58, "La 5d": 21, "La 4f": 9, "Pb 6s": 8, "the rest": 4}, "states_at_the_fermi_level_per_eV_per_atom_of_its_element": {"La 5d": 0.6, "La 4f": 0.26, "Pb 6s": 0.083, "Pb 6p": 0.57}}, "structure": {"cell": {"a": 4.948}, "sites": [["La", "1a", 0, 0, 0], ["Pb", "3c", 0, 0.5, 0.5]], "relaxed_in": "r²SCAN", "starting_structure": "a measured one from the Crystallography Open Database"}, "ground_state": {"method": "r²SCAN", "program": "our DFT code", "energy_above_hull_meV_per_atom": 0, "magnetic_order": "none"}, "notes_on_the_results": {"notes": ["Within 1.5 eV of the Fermi level the density of states, per eV and atom and averaged over about 0.1 eV, is highest (0.94) at +0.50 eV. It stays above half of that from −0.23 to +0.78 eV. Within 1.5 eV of the Fermi level it is lowest (0.14) at −0.55 eV.", "The remaining notes are on the crystal's structure and ground state.", "Spin–orbit coupling takes the ground state's density of states at the Fermi level from 0.74 to 0.94 per eV per atom. So large a change may come from a sharp peak, and is then unreliable."]}, "run_times": {"this_property": ["Our DFT code, r²SCAN single point with density of states (4 atoms, 7×7×7 k-mesh, 13×13×13 k-mesh for the density of states): 9 s on 4 vCPUs (AMD EPYC)."]}}